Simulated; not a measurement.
{"formula": "Ni3PS", "space_group": "P2_1/m", "property": "optical response and colour of a metal", "method": {"name": "r²SCAN", "program": "dft", "known_error": "In our tests on 21 metals, its reflectance near 633 nm missed the measured one by 4 percentage points in the median, but by 19 to 28 in copper, TiN and AuAl₂, and in an earlier test by 38 in VN."}, "notes": ["The spectrum is that of independent particles, without local fields or spin–orbit coupling. The free electrons' damping isn't calculated, but taken as 0.1 eV. The transitions between bands are smeared by 0.1 eV, and their lifetimes, which would smooth peaks and dips, are left out.", "A reflectance is a flat surface's at normal incidence, and the colour is that of its mirror reflection in daylight. They and ε are means over polarisations. The film is free-standing and has that mean ε, and the sunlight is AM1.5G. The sphere is far smaller than the wavelength, and a value for a range is a mean over photon energy.", "The lowest plasmon is taken as the first energy at which ε₁ rises through zero with an ε₂ under 2, or under 5 if that zero is sharp. The strongest peak of energy loss can lie far higher."], "structure": {"cell": {"a": 5.087, "b": 3.664, "c": 7.343, "beta": 91.03}, "sites": [["Ni", "2e", 0.0003, 0.25, 0.3732], ["Ni", "2e", 0.5024, 0.25, 0.3781], ["Ni", "2e", 0.9986, 0.25, 0.8732], ["P", "2e", 0.2515, 0.25, 0.6273], ["S", "2e", 0.2495, 0.25, 0.1276]], "relaxed_in": "r²SCAN", "starting_structure": "a calculated one from the Alexandria database"}, "values": {"unscreened_plasma_energy_of_free_electrons_eV": 3.62, "least_unscreened_plasma_energy_over_polarisations_eV": 2.75, "polarisation_of_plasmon_and_onset": "in the direction in which the crystal conducts best", "lowest_plasmon_eV": 4.34, "interband_onset_eV": null, "width_of_clear_window_above_plasmon_eV": 0.0, "reflectance_percent": {"450 nm": 42, "550 nm": 49, "633 nm": 53, "650 nm": 54}, "permittivity_at_633_nm": {"ε1": -3.7, "ε2": 12}, "interband_ε2": {"0.5 eV": 93, "0.75 eV": 46, "1 eV": 26, "1.25 eV": 21, "1.5 eV": 14, "2 eV": 11, "3 eV": 8.0, "5 eV": 5.6}, "plasmonic_quality_−ε1/ε2_at_633_nm": 0.32, "colour_CIELAB": {"L*": 76, "a*": 0, "b*": 7, "C*": 7}, "sunlight_absorbed_by_an_opaque_piece_percent": 40, "daylight_through_a_10_nm_film_percent": 38, "width_of_hyperbolic_range_eV": 0.0, "absorption_of_a_small_sphere_in_water_um2_per_um3": {"400 to 700 nm": 26, "700 to 1350 nm": 7.0}, "mean_interband_ε2_from_800_to_2500_nm": 34}, "ground_state": {"method": "r²SCAN", "program": "dft", "energy_above_hull_meV_per_atom": 69, "magnetic_order": "none"}, "notes_on_the_results": {"notes": ["The free electrons' plasma energy is 3.62 eV (4.2 along b, 3.7 at 29° from a and 2.8 at 28° from c). The plasmon is given for light polarised in the direction in which the crystal conducts best. With the transitions between bands, the lowest plasmon lies at 4.34 eV, where that polarisation's ε₁ rises through zero and ε₂, with the free electrons' part, is 2.9. With such a loss a zero counts only if its width is under a fifth of its energy, and this one's width is 0.66 eV.", "Up to 8 eV, the mean ε₂ of the transitions between bands has a local peak of 7.0 at 5.6 eV. For light polarised in the direction in which the crystal conducts best, the ε₂ of the transitions between bands is already over 1 at 0.3 eV, the lowest energy that is looked at, so no onset is given. It is over 1 at the plasmon, so no clear window, in which it would stay under 1, opens there.", "At 633 nm, by axis, ε is −6.1 + 10i at 37° from c, −4.4 + 12i along b and −0.45 + 13i at 36° from a. Depending on the polarisation, the reflectance runs from 47 to 58%, a contrast of 11 points.", "Between 0.5 and 5 eV, a small sphere of it in water absorbs with its most prominent peak at 4.04 eV, where its cross-section for each volume is 79 μm² per μm³ and ε is −1.4 + 3.8i for the polarisation that absorbs most. The sphere's plasmon needs ε₁ near −3.5 and a small ε₂.", "From 2.74 eV to 3.56 eV, ε₁ is negative for one polarisation and positive for another, and that is the widest of several such stretches. But to count as hyperbolic it has to be larger in size than ε₂ in both, and no such range is 0.05 eV wide. Within that stretch it comes nearest at 3.40 eV, where ε is −1.3 + 7.3i at 13° from c and 0.80 + 7.8i at 12° from a."]}, "run_times": {"this_property": ["r²SCAN single point with independent-particle optics (10 atoms, 420 k-points, 105-point k-mesh for the optics, 141 bands, k·p interpolation between the k-points): 96 s on 4 vCPUs (AMD EPYC)."]}}